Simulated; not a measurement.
{"formula": "C9H11NO3S", "space_group": "P2_1/m", "property": "orbital make-up of the electronic states", "method": {"name": "r²SCAN+rVV10, with Löwdin's projections of the states", "program": "our DFT code", "known_error": "In our tests on 61 crystals, our DFT code and VASP agreed within 0.05 eV on a centre and 1 point on a share nine times in ten, but another choice of orbitals often changes a share by 10 to 60% of itself, and typically moves a centre by 0.1 eV, or by 0.3 for an early metal's d and 0.7 for a metal's p."}, "notes": ["Our DFT code projects the states on free atoms' orbitals, made orthogonal by Löwdin's method, and our own script averages over energy, so counts and shares are approximate.", "A shell's centre is the mean energy of the middle 80% of its filled states, over all its element's atoms, and its marks are the means around their 10% and 90% points. Its count includes its share of the bonds, so a formally empty shell has one too.", "Energies are from the valence-band top, and states are counted down to −12 eV. A shell may have gaps between its marks, so its centre is a mean and needn't be a level. Weight in a distant band can pull a mark far out, and the centre too.", "The shares of the highest filled and the lowest empty state are means over any states that are degenerate with them. Those within 0.3 eV can differ, since a flatter band nearby can outweigh that state.", "The rest of the states lies in shells that aren't named, such as most elements' outer s, or in no orbital, as between the atoms.", "The remaining notes are on the crystal's structure and ground state.", "In a crystal of molecules, the gap in r²SCAN+rVV10 was typically 35 to 45% narrower than by G₀W₀ in our tests."], "caution": "Some of these results are doubtful; see the notes after them.", "values": {"filled_shells": {"C 2p": {"electrons_per_atom": 2.7, "centre_eV": -5.17, "lower_mark_eV": -9.6, "upper_mark_eV": -1.5}, "H 1s": {"electrons_per_atom": 0.7, "centre_eV": -5.54, "lower_mark_eV": -9.7, "upper_mark_eV": -3.0}, "O 2p": {"electrons_per_atom": 4.3, "centre_eV": -4.7, "lower_mark_eV": -9.2, "upper_mark_eV": -1.2}, "N 2p": {"electrons_per_atom": 3.7, "centre_eV": -6.36, "lower_mark_eV": -10.8, "upper_mark_eV": -1.4}, "S 3p": {"electrons_per_atom": 4.4, "centre_eV": -1.11, "lower_mark_eV": -5.1, "upper_mark_eV": 0.0}}, "shares_within_0.3_eV_of_the_valence_band_top_percent": {"S 3p": 84, "C 2p": 6, "O 2p": 5, "N 2p": 2, "H 1s": 1, "the rest": 3}, "shares_within_0.3_eV_of_the_conduction_band_bottom_percent": {"C 2p": 62, "O 2p": 24, "S 3p": 9, "the rest": 4}, "shares_of_the_highest_filled_state_percent": {"S 3p": 85, "C 2p": 5, "O 2p": 5, "N 2p": 2, "H 1s": 1, "the rest": 2}, "shares_of_the_lowest_empty_state_percent": {"C 2p": 62, "O 2p": 25, "S 3p": 9, "the rest": 4}}, "structure": {"cell": {"a": 7.563, "b": 6.574, "c": 10.256, "beta": 106.93}, "sites": [["C", "2e", 0.03, 0.25, 0.0726], ["C", "2e", 0.1047, 0.25, 0.2111], ["C", "2e", 0.2991, 0.25, 0.2365], ["C", "2e", 0.3312, 0.25, 0.1123], ["C", "2e", 0.3321, 0.25, 0.6694], ["C", "2e", 0.6671, 0.25, 0.7377], ["C", "2e", 0.8388, 0.25, 0.9875], ["C", "4f", 0.2354, 0.0586, 0.6925], ["H", "2e", 0.0276, 0.25, 0.2844], ["H", "2e", 0.3565, 0.25, 0.5696], ["H", "2e", 0.4017, 0.25, 0.335], ["H", "2e", 0.4544, 0.25, 0.0793], ["H", "2e", 0.9413, 0.25, 0.8224], ["H", "4f", 0.0957, 0.0564, 0.622], ["H", "4f", 0.2264, 0.0529, 0.7968], ["H", "4f", 0.309, 0.5765, 0.6752], ["O", "2e", 0.1688, 0.25, 0.0113], ["O", "2e", 0.514, 0.25, 0.7723], ["O", "2e", 0.7104, 0.25, 0.0366], ["N", "2e", 0.8222, 0.25, 0.8484], ["S", "2e", 0.6929, 0.25, 0.5822]], "relaxed_in": "r²SCAN+rVV10", "starting_structure": "a measured one from the Crystallography Open Database"}, "ground_state": {"method": "r²SCAN+rVV10", "program": "our DFT code", "energy_above_hull_meV_per_atom": 226, "magnetic_order": "none"}, "notes_on_the_results": {"notes": ["What a shell has below the lowest energy that is counted, as in the 2s bands of N, O and F, is left out, so its count can be short. That limit may run through a band here, so the marks and centres of N 2p may depend on it.", "The remaining notes are on the crystal's structure and ground state.", "Its volume ends 8% smaller and its cell's b ends 6% shorter than in the measured structure from which it began. The calculation leaves out thermal and zero-point expansion."]}, "run_times": {"this_property": ["Our DFT code, r²SCAN+rVV10 single point with density of states (50 atoms, 48 k-points, 432-point k-mesh for the density of states): 70 s on 16 vCPUs (AMD EPYC)."]}}